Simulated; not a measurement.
{"material": "amorphous Sr₀.₆Mg₀.₄O₁ on 4H-SiC", "family": "amorphous insulators on GaN and silicon carbide", "design": {"channel": "4H-SiC", "host": "Sr", "guest": "Mg", "share": 0.4, "nitrogen": 0}, "what": "one cell of amorphous Sr₀.₆Mg₀.₄O₁", "formula": "Mg22Sr33O55", "method": "Quenched from the melt with the learned potential PET-MAD, which also gave the vibrations, and relaxed with its cell in r²SCAN (our DFT code). The gap with vibrations is from one snapshot, so its difference from the gap at rest is noisy. A gap is at Γ. It passes over one filled level for every 20 anions, and up to as many empty ones that are spread over fewer than ten atoms. The optical permittivity is from r²SCAN in VASP.", "check_against_measurements": {"summary": "Barriers for holes were compared with 18 photoemission values from three groups, mostly of simple oxides on GaN. A change of insulator within one group's values was 0.63 eV off, against 1.03 eV for predicting no change, but among the metal oxides alone it was hardly better than predicting no change. Barriers for electrons failed the same check (1.6 eV off, no better than no change), and oxynitrides, the interface's own dipole and the other properties are unchecked.", "properties": {"barrier for holes": {"bar": "missed, with an error in a change of 0.63 eV, where 0.5 was allowed and predicting no change gives 1.03", "least_change_taken_as_resolved": "0.65 eV"}}, "failed": {"barrier for electrons": "an error in a change of 1.63 eV, against a bar of 0.50 and 1.60 for predicting no change"}}, "known_limit": "Against 12 measured cases on GaN and SiC, ten of this method's conduction edges were within about 0.8 eV, as often high as low. MgO's was about 3 eV too low, and that of an oxide of Al and Ti 1.5 eV too high. So a change in the barrier for electrons between insulators was no better than predicting none.", "caveats": ["By our own rule, a cell is partly crystallised if its cations' strongest Bragg peak is over half a perfect crystal's. Glassy ones have 0.15 to 0.4 of it, and some lie between.", "The hybrid's gaps of these glasses can miss those of real films by about 2 eV either way. Silica's is 9.9 eV against a measured 8.9 (Afanas'ev and Stesmans, 2000), and MgO's barriers on GaN are 2.3 eV for holes and 0.1 for electrons, against a measured 1.2 and 2.8 (Supardan and colleagues, 2019)."], "quench_ps": 14.1, "partly_crystallised": false, "density_g_cm3": 3.881, "optical_permittivity_zz": 3.164, "gap_ev": {"r2scan": 2.83, "hse06": 3.755, "dielectric_dependent_pbe0": 5.044, "dielectric_dependent_pbe0_with_vibrations": 4.893}, "cations": {"Mg": {"anions_around": 4.091, "median_bond_angstrom": 1.969}, "Sr": {"anions_around": 5.394, "median_bond_angstrom": 2.544}}, "largest_force_left_ev_angstrom": 0.031, "structure_from_learned_potential": {"lattice_angstrom": [[12.265, 0.0, 0.0], [0.0, 12.265, 0.0], [0.0, 0.0, 12.265]], "sites_fractional": [["Mg", 0.7875, 0.7679, 0.8108], ["Sr", 0.1912, 0.2848, 0.0245], ["O", 0.5169, 0.6363, 0.7687], ["Sr", 0.8773, 0.6466, 0.3324], ["O", 0.0273, 0.2878, 0.3544], ["Sr", 0.0555, 0.5944, 0.9961], ["O", 0.4246, 0.0884, 0.5702], ["O", 0.1665, 0.4624, 0.0901], ["Sr", 0.3593, 0.6695, 0.6542], ["O", 0.5077, 0.1005, 0.1063], ["Sr", 0.661, 0.4316, 0.4008], ["O", 0.2109, 0.7908, 0.6997], ["Sr", 0.19, 0.4141, 0.429], ["Sr", 0.119, 0.7058, 0.463], ["O", 0.1596, 0.9033, 0.4498], ["Mg", 0.3586, 0.1673, 0.4448], ["Sr", 0.0124, 0.0655, 0.7858], ["Sr", 0.4564, 0.4262, 0.8903], ["Sr", 0.488, 0.9226, 0.3966], ["Sr", 0.7889, 0.9186, 0.2604], ["Sr", 0.0159, 0.4329, 0.2155], ["O", 0.2689, 0.1913, 0.1687], ["Sr", 0.3041, 0.2587, 0.6899], ["Sr", 0.7516, 0.2139, 0.7752], ["O", 0.7356, 0.7146, 0.6635], ["Mg", 0.6055, 0.116, 0.2368], ["O", 0.5022, 0.8256, 0.5971], ["Mg", 0.9124, 0.3049, 0.0153], ["O", 0.6504, 0.8503, 0.8305], ["Sr", 0.4178, 0.3108, 0.2452], ["O", 0.9713, 0.7278, 0.5894], ["O", 0.1334, 0.3524, 0.6045], ["Sr", 0.5568, 0.005, 0.7067], ["Mg", 0.278, 0.5686, 0.119], ["Sr", 0.4013, 0.0951, 0.9433], ["O", 0.5233, 0.5361, 0.4846], ["Mg", 0.0164, 0.9476, 0.3916], ["Mg", 0.0501, 0.7679, 0.7206], ["O", 0.2988, 0.5765, 0.4894], ["O", 0.712, 0.078, 0.6234], ["O", 0.1748, 0.1001, 0.6903], ["Sr", 0.599, 0.168, 0.4734], ["Mg", 0.9778, 0.8571, 0.9186], ["O", 0.4605, 0.1274, 0.3298], ["O", 0.5329, 0.3819, 0.078], ["Sr", 0.8406, 0.215, 0.2822], ["Mg", 0.6613, 0.3957, 0.1698], ["O", 0.7818, 0.6379, 0.9261], ["Sr", 0.6465, 0.2267, 0.0183], ["O", 0.9119, 0.8746, 0.7737], ["Mg", 0.2111, 0.9926, 0.3318], ["Mg", 0.4921, 0.5226, 0.1427], ["O", 0.4329, 0.4201, 0.6888], ["Mg", 0.8114, 0.4971, 0.8357], ["O", 0.4148, 0.5982, 0.0305], ["O", 0.2155, 0.1375, 0.3932], ["Mg", 0.6237, 0.703, 0.2393], ["O", 0.3276, 0.2715, 0.885], ["O", 0.7753, 0.2744, 0.4655], ["O", 0.8998, 0.1885, 0.9096], ["O", 0.0167, 0.2448, 0.1239], ["Sr", 0.2658, 0.9565, 0.6048], ["Mg", 0.411, 0.5984, 0.3724], ["O", 0.9025, 0.6177, 0.1322], ["Sr", 0.6269, 0.6985, 0.4874], ["O", 0.0364, 0.5362, 0.3845], ["Sr", 0.8372, 0.8903, 0.5869], ["O", 0.2064, 0.7138, 0.0956], ["Sr", 0.9275, 0.4024, 0.5096], ["Mg", 0.3785, 0.0796, 0.2022], ["O", 0.7832, 0.5505, 0.486], ["Sr", 0.5515, 0.709, 0.9454], ["Sr", 0.2323, 0.8276, 0.905], ["O", 0.9226, 0.2167, 0.6598], ["O", 0.3339, 0.9394, 0.2551], ["Mg", 0.8563, 0.6212, 0.61], ["O", 0.3689, 0.5125, 0.2443], ["Mg", 0.8322, 0.1482, 0.5479], ["Mg", 0.1194, 0.182, 0.2582], ["O", 0.8832, 0.4915, 0.6966], ["Mg", 0.8064, 0.7327, 0.0616], ["O", 0.9677, 0.8145, 0.3273], ["Mg", 0.4037, 0.4497, 0.5383], ["O", 0.9289, 0.4446, 0.9378], ["O", 0.6831, 0.3977, 0.8367], ["O", 0.5879, 0.1154, 0.8698], ["O", 0.6573, 0.022, 0.3572], ["Sr", 0.6153, 0.4962, 0.6779], ["O", 0.635, 0.2768, 0.2697], ["O", 0.6343, 0.5423, 0.2205], ["Sr", 0.0788, 0.1709, 0.5278], ["O", 0.3778, 0.3236, 0.4508], ["O", 0.4841, 0.7301, 0.3155], ["O", 0.7221, 0.7642, 0.3442], ["O", 0.8931, 0.8633, 0.0528], ["Sr", 0.6317, 0.9584, 0.0025], ["O", 0.7511, 0.0898, 0.1393], ["O", 0.0659, 0.0227, 0.2517], ["Mg", 0.8232, 0.5149, 0.0446], ["O", 0.0601, 0.7321, 0.8731], ["O", 0.4212, 0.8864, 0.9664], ["Mg", 0.5904, 0.7629, 0.7136], ["O", 0.0873, 0.9672, 0.949], ["Sr", 0.0669, 0.836, 0.1626], ["O", 0.8057, 0.3723, 0.1171], ["Sr", 0.9504, 0.0645, 0.0657], ["O", 0.9213, 0.0364, 0.4782], ["Sr", 0.013, 0.3586, 0.7579], ["Sr", 0.384, 0.7949, 0.1441], ["O", 0.6584, 0.7824, 0.1059]]}, "structure_after_r2scan": {"lattice_angstrom": [[12.013, 0.322, -0.121], [0.322, 12.328, 0.016], [-0.121, 0.016, 12.45]], "sites_fractional": [["Mg", 0.7804, 0.7678, 0.804], ["Sr", 0.1933, 0.2984, 0.03], ["O", 0.4941, 0.6569, 0.7547], ["Sr", 0.8764, 0.6508, 0.3308], ["O", 0.0239, 0.2861, 0.3524], ["Sr", 0.0427, 0.5992, 0.0007], ["O", 0.4256, 0.1088, 0.5814], ["O", 0.159, 0.4711, 0.0997], ["Sr", 0.3188, 0.6225, 0.6781], ["O", 0.5134, 0.0948, 0.1114], ["Sr", 0.6668, 0.4311, 0.4004], ["O", 0.2053, 0.7887, 0.6995], ["Sr", 0.1917, 0.4086, 0.4188], ["Sr", 0.1178, 0.7064, 0.4605], ["O", 0.1671, 0.9029, 0.4523], ["Mg", 0.3647, 0.1682, 0.4444], ["Sr", 0.0132, 0.0625, 0.7877], ["Sr", 0.4626, 0.4151, 0.8941], ["Sr", 0.5119, 0.9194, 0.3871], ["Sr", 0.7908, 0.9083, 0.2486], ["Sr", 0.0005, 0.4282, 0.2124], ["O", 0.2736, 0.1979, 0.1717], ["Sr", 0.3122, 0.2525, 0.6892], ["Sr", 0.7476, 0.2261, 0.7782], ["O", 0.7257, 0.7059, 0.6655], ["Mg", 0.6152, 0.1146, 0.2408], ["O", 0.5256, 0.8581, 0.5796], ["Mg", 0.914, 0.3027, 0.0101], ["O", 0.6398, 0.8526, 0.8263], ["Sr", 0.4254, 0.3106, 0.2448], ["O", 0.9655, 0.7316, 0.5838], ["O", 0.139, 0.3491, 0.5965], ["Sr", 0.5614, 0.0186, 0.7087], ["Mg", 0.2747, 0.572, 0.1198], ["Sr", 0.398, 0.1001, 0.9497], ["O", 0.5247, 0.5312, 0.4857], ["Mg", 0.0177, 0.9481, 0.3957], ["Mg", 0.0417, 0.7709, 0.7173], ["O", 0.2933, 0.5714, 0.4875], ["O", 0.7195, 0.0861, 0.6311], ["O", 0.1829, 0.0912, 0.6965], ["Sr", 0.6051, 0.1707, 0.4761], ["Mg", 0.9701, 0.8526, 0.9165], ["O", 0.4699, 0.1209, 0.3331], ["O", 0.5356, 0.3761, 0.0799], ["Sr", 0.8489, 0.1848, 0.3105], ["Mg", 0.667, 0.3886, 0.1728], ["O", 0.7804, 0.6397, 0.9199], ["Sr", 0.6617, 0.215, 0.0262], ["O", 0.9039, 0.8735, 0.7701], ["Mg", 0.2154, 0.9924, 0.3371], ["Mg", 0.4932, 0.5204, 0.1394], ["O", 0.4214, 0.4313, 0.6894], ["Mg", 0.8176, 0.5028, 0.8282], ["O", 0.4124, 0.5945, 0.0241], ["O", 0.2205, 0.138, 0.3923], ["Mg", 0.6208, 0.6973, 0.2383], ["O", 0.3214, 0.2773, 0.8839], ["O", 0.7802, 0.2764, 0.477], ["O", 0.8765, 0.1809, 0.9215], ["O", 0.0252, 0.2428, 0.1163], ["Sr", 0.2817, 0.9432, 0.6079], ["Mg", 0.4071, 0.596, 0.3715], ["O", 0.8866, 0.6081, 0.1323], ["Sr", 0.6208, 0.6954, 0.485], ["O", 0.0347, 0.5341, 0.3812], ["Sr", 0.8215, 0.9003, 0.5777], ["O", 0.2054, 0.7197, 0.0944], ["Sr", 0.934, 0.4055, 0.5071], ["Mg", 0.3831, 0.0802, 0.2063], ["O", 0.787, 0.556, 0.4793], ["Sr", 0.5391, 0.7124, 0.9351], ["Sr", 0.2301, 0.8232, 0.9044], ["O", 0.9325, 0.2184, 0.675], ["O", 0.3364, 0.9419, 0.2522], ["Mg", 0.856, 0.6236, 0.6063], ["O", 0.3715, 0.5123, 0.2419], ["Mg", 0.8414, 0.1551, 0.5644], ["Mg", 0.122, 0.1835, 0.2552], ["O", 0.8931, 0.4947, 0.6929], ["Mg", 0.7979, 0.7277, 0.0566], ["O", 0.9699, 0.8176, 0.3258], ["Mg", 0.4061, 0.4458, 0.5342], ["O", 0.9331, 0.4409, 0.9337], ["O", 0.6827, 0.4138, 0.8322], ["O", 0.5829, 0.1244, 0.874], ["O", 0.685, 0.0293, 0.3629], ["Sr", 0.6068, 0.5121, 0.6794], ["O", 0.643, 0.2731, 0.2742], ["O", 0.6359, 0.537, 0.2211], ["Sr", 0.0893, 0.1657, 0.5324], ["O", 0.3891, 0.3229, 0.4445], ["O", 0.4792, 0.724, 0.3149], ["O", 0.7091, 0.7719, 0.3443], ["O", 0.888, 0.8535, 0.0512], ["Sr", 0.6278, 0.9536, 0.9994], ["O", 0.7579, 0.0823, 0.146], ["O", 0.0615, 0.0275, 0.2586], ["Mg", 0.8125, 0.5102, 0.0356], ["O", 0.0586, 0.7256, 0.8676], ["O", 0.4178, 0.889, 0.9665], ["Mg", 0.5769, 0.7749, 0.704], ["O", 0.0795, 0.9581, 0.9525], ["Sr", 0.0709, 0.8456, 0.162], ["O", 0.8054, 0.3699, 0.1066], ["Sr", 0.9491, 0.0657, 0.0683], ["O", 0.9286, 0.0432, 0.4872], ["Sr", 0.0286, 0.3617, 0.7542], ["Sr", 0.3858, 0.7974, 0.1436], ["O", 0.6469, 0.7771, 0.1041]]}, "run_times": ["r²SCAN and HSE06 on the channel's crystal in our DFT code (8 atoms): 8 s on 16 vCPUs (Intel Xeon).", "melt, quench and vibrations of the glass with PET-MAD, 6 runs (110 atoms): 2,054 to 2,183 s each on 4 vCPUs (AMD EPYC).", "r²SCAN relaxation of the glass in our DFT code, 6 runs (110 atoms): 175 to 475 s each on 16 vCPUs (Intel Xeon).", "levels of the glass in our DFT code, once with HSE06 and twice with dielectric-dependent PBE0, 6 runs (110 atoms): 543 to 768 s each on 16 vCPUs (Intel Xeon).", "melt and quench of the insulator on the channel with PET-MAD, 10 runs (284 atoms): 494 to 1,545 s each on 16 vCPUs (AMD EPYC, Intel Xeon).", "r²SCAN relaxation of the stack in our DFT code, 10 runs (380 atoms): 333 to 2,062 s each on 16 vCPUs (Intel Xeon)."]}